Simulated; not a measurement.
{"formula": "Ba2Ir3O8", "space_group": "C2/m", "property": "relaxed structure and formation energy", "method": {"name": "r²SCAN", "program": "Our DFT code, and our DFT code for spin–orbit coupling, in r²SCAN's locally collinear form", "known_error": "On oxides and halides in our tests, it missed measured formation enthalpies by 0.07 eV per atom and volumes by 1% on average. Its competing phases and elements may have used any of our builds. Put on one zero, their energies agreed within 0.13 meV per atom in nine of ten, but about one magnetic run in fifty ended in another state."}, "notes": ["A learned potential took the relaxation's first steps, and DFT finished it. No distortion of lower symmetry was looked for, except any that an order of spins or orbitals brings, so the crystal may be unstable against one.", "The values with spin–orbit coupling rest on a further run, with no atom moved and the spins started along c. All the others leave it out. In our tests on six compounds, our DFT code and VASP differed by 0.01 eV per atom on average in the coupling's effect on the formation energy.", "The hull is built from a list of measured and predicted phases of these elements, in the same method. Most of those were relaxed by a learned potential and then loosely by DFT, which in a few left the potential's cell as it was.", "In our tests the cohesive energies of 22 transition metals missed by 0.4 eV per atom on average, and a compound carries its elements' errors in proportion.", "A label such as Ir1 counts that element's sites, in the structure's order.", "The formation energy is relative to bcc Ba, fcc Ir and O₂ molecules.", "Our list of phases has no other structure of this formula, so none was compared.", "Its gap is called direct or indirect in the zone of the magnetic cell, which is twice as large as the crystal's primitive cell and folds its bands.", "Its two gaps alone don't show whether spin–orbit coupling has inverted the bands.", "r²SCAN can choose the wrong magnetic order, or give one to a crystal that really has none."], "caution": "Some of these results are doubtful; see the notes after them.", "values": {"formation_energy_eV_per_atom": -1.582, "energy_above_hull_meV_per_atom": 42, "cohesive_energy_eV_per_atom": 5.29, "band_gap_eV": 0.27, "gap_is_direct": true, "least_direct_gap_eV": 0.27, "density_g_per_cm3": 8.27, "volume_Å3_per_atom": 15.12, "magnetic_order": "antiferromagnetic", "kind_of_order_is_decided_in_this_method": true, "net_moment_μB_per_formula_unit": 0.0, "formation_energy_with_spin_orbit_eV_per_atom": -1.607, "band_gap_with_spin_orbit_eV": 0.18, "dimensions_of_bonding": 3, "is_polar": false, "nearest_neighbours_Å": {"Ir–O": 1.99, "Ba–O": 2.54}, "neighbours": {"Ba": "6 O at 2.54 to 2.80 Å [distorted BaO₆ trigonal prism; 1 more O at 3.57 Å]", "Ir1": "6 O (4 at 1.99 and 2 at 2.09 Å) [IrO₆ octahedron, angles 77 to 103°]", "Ir2": "6 O (4 at 1.99 and 2 at 2.09 Å) [IrO₆ octahedron, angles 74 to 105°]", "O1": "3 Ir at 2.09 Å and 1 Ba at 2.66 Å", "O2": "2 Ir at 1.99 Å (106° apart) and 1 Ba at 2.54 Å", "O3": "2 Ir at 1.99 Å (106° apart) and 2 Ba at 2.55 and 2.80 Å"}, "shortest_distances_of_other_pairs_Å": {"Ir–Ir": 3.17, "Ba–Ir": 3.62, "Ba–Ba": 3.95}, "lowest_mixture_of_other_formulas": [{"formula": "BaIrO3", "space_group": "Pnma", "share_of_atoms": 0.769, "formation_energy_eV_per_atom": -1.826, "structure_is_from": "our own calculations"}, {"formula": "IrO2", "space_group": "P4_2/mnm", "share_of_atoms": 0.231, "formation_energy_eV_per_atom": -0.949, "structure_is_from": "the Materials Project"}], "energy_above_that_mixture_meV_per_atom": 42}, "structure": {"cell": {"a": 11.945, "b": 6.435, "c": 5.459, "beta": 110.43}, "sites": [["Ba", "4i", 0.2837, 0, 0.8267], ["Ir", "2a", 0, 0, 0], ["Ir", "4h", 0, 0.2538, 0.5], ["O", "4i", 0.0864, 0, 0.4049], ["O", "4i", 0.4036, 0, 0.5237], ["O", "8j", 0.0894, 0.2153, 0.8799]], "relaxed_in": "r²SCAN", "before_relaxation": {"source": "a calculated one from the Alexandria database", "space_group": "C2/m", "cell": {"a": 12.072, "b": 6.523, "c": 5.522, "beta": 110.54}, "sites": [["Ba", "4i", 0.2836, 0, 0.8275], ["Ir", "2a", 0, 0, 0], ["Ir", "4h", 0, 0.2535, 0.5], ["O", "4i", 0.0858, 0, 0.4052], ["O", "4i", 0.4049, 0, 0.5277], ["O", "8j", 0.0895, 0.2142, 0.8801]]}}, "notes_on_the_results": {"notes": ["Through its 6 O, Ba shares edges with 2 Ba and 3 Ir, and corners with 7 Ir. Through its 6 O, Ir1 shares edges with 2 Ba and 4 Ir, and corners with 6 Ba. Through its 6 O, Ir2 shares edges with 2 Ba and 4 Ir, and corners with 4 Ba.", "The BaIrO₃ in the mixture lies 11 meV per atom below a measured form, which is in space group C2/m (COD 4124001).", "The relaxed crystal is itself among the listed phases, one from Alexandria.", "In its magnetic order, a distortion strains the crystal by up to 1.8% and shifts atoms by up to 0.08 Å, which is averaged out in the structure that is given. Before that averaging, Ir2 has 6 O at 1.96 to 2.10 Å.", "The two runs' gaps are 0.18 eV with the coupling and 0.28 eV without it. The gap with the coupling is given as it stands, so its difference from the ground state's own gap includes the change of PAW data. The spins' common axis was held where it started, and another may be lower in energy.", "With spin–orbit coupling, Ir's spin density can point many ways within each atom, and r²SCAN has no unique form for that. The run with it takes the locally collinear form, which follows the spin's direction at each point. The gap and Ir's spin can depend strongly on that choice, and on the code. The projected form, which is our DFT code's default and takes only the spin along one axis, tends to give narrower gaps, and the multicollinear form wider ones. None is known to be the most accurate. We haven't tested this form's energies or densities of states against another code.", "In r²SCAN, a gap as narrow as this crystal's is often half the real one, or less."]}, "run_times": {"relaxation_and_ground_state": ["The learned potential PET-MAD, first guess at the structure, which DFT may not use (13 atoms): 11 s on 4 vCPUs (Intel Xeon).", "Our DFT code, r²SCAN single point, 4 runs (13 atoms): from 11 s (100 k-points, light settings) to 20 s (100 k-points, spin-polarised, light settings) on 4 vCPUs (AMD EPYC), summing to 63 s.", "Our DFT code, r²SCAN single point, 16 runs (spin-polarised): from 7 s (13 atoms, 120 k-points, light settings) to 56 s (26 atoms, 240 k-points) on 16 vCPUs, summing to 6.4 min.", "Our DFT code, r²SCAN relaxation, 3 runs (spin-polarised): from 23 s (13 atoms, 192 k-points, 6 steps) to 57 s (26 atoms, 96 k-points, 9 steps) on 16 vCPUs (AMD EPYC), summing to 1.9 min.", "Our DFT code, r²SCAN single point (13 atoms, 100 k-points, spin-polarised, light settings): 4.7 min on 4 vCPUs (AMD EPYC).", "Our DFT code, r²SCAN single point with band energies, 2 runs (26 atoms, 240 k-points, spin-polarised): 61 s (bands at 38 k-points) and 1.7 min (bands at 231 k-points) on 16 vCPUs (AMD EPYC).", "Our DFT code, r²SCAN single point with band energies (26 atoms, 32 k-points, bands at 12 k-points, spin-polarised): 85 s on 16 vCPUs (Intel Xeon).", "Our DFT code, r²SCAN+SOC single point with band energies (26 atoms, 32 k-points, bands at 12 k-points, with a search for the band edges over many further k-points): 4.7 min on 16 vCPUs (Intel Xeon).", "Together these used 5.0 vCPU-hours."]}}